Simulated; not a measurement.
{"formula": "SrCo2As2", "space_group": "I4/mmm", "property": "phonon-limited electrical resistivity", "method": {"name": "An attempt at harmonic phonons and their coupling to each spin's electrons by linear response in PBEsol, without spin–orbit coupling, and then at the Boltzmann equation with the spins held as they came out, whose result our own script scales to the converged plasma energies", "program": "dft"}, "notes": ["Magnons and disorder of the spins are left out. They add to the resistivity and mix the two spins' currents, the more so the nearer the ordering temperature is, which isn't calculated here.", "These numbers are for spins that are held in order, which can itself make directions differ. If the real crystal orders only below 300 K, or not at all, then at 300 K its current isn't polarised, and any disordered moments may scatter more than the phonons do.", "It's in PBEsol since the DFT code's linear response in r²SCAN doesn't take magnets.", "The remaining notes are on the crystal's structure and ground state.", "r²SCAN can give a metal moments that are too large, or that the real one lacks, and can choose the wrong order."], "caution": "Some of these results are doubtful; see the notes after them.", "values": {"resistivity_300K_microohm_cm": null}, "structure": {"cell": {"a": 3.934, "c": 11.779}, "sites": [["Sr", "2a", 0, 0, 0], ["Co", "4d", 0, 0.5, 0.25], ["As", "4e", 0, 0, 0.3543]], "relaxed_in": "r²SCAN", "starting_structure": "a calculated one from the Materials Project"}, "ground_state": {"method": "r²SCAN", "program": "dft", "energy_above_hull_meV_per_atom": 0, "magnetic_order": "antiferromagnetic"}, "notes_on_the_results": {"notes": ["No value is given. PBEsol loses or turns 68% of its moments, so the response would be of another state than the ground state's. Either state may be the real one.", "The run's numbers follow all the same. They may be far off.", "The DFT code relaxed the crystal again in PBEsol, starting from the ground state's magnetic order, where its volume is 4.5% smaller. The moments within its atoms' spheres are 68% below the ground state's. Linear response gave its harmonic phonons and their coupling to each spin's electrons, on a mesh that stands for a supercell 12 Å wide.", "With the spins held as they came out, the Boltzmann equation gives a perfect crystal 41.3 μΩ cm from phonons at 300 K, as the inverse of its mean conductivity. Its principal values are 36.1, 40.9 and 48.8. The mean free path, weighted by the current, is 4.14 nm.", "Carriers, in PBEsol: those of each spin have a plasma energy of 2.53 eV and 0.34 states per eV per atom, with λ = 0.46 and λ_tr = 0.49. λ_tr counts each collision by how much it turns the current.", "The two spins conduct alike along every direction, so the current isn't polarised.", "By Drude's formula, the resistivity is scaled from the plasma energies on the Fermi surface's mesh to the converged ones. On half as many points along each axis of that mesh, it differs by up to 3%. For any spin that carries much of the current, the full mesh's density of states is within 3% of the converged one. The phonons' own mesh wasn't refined. The phonons were calculated directly at none of the wavevectors that would double the magnetic cell, so an instability there could be missed.", "The remaining notes are on the crystal's structure and ground state.", "In its magnetic order, a distortion strains the crystal by up to 1.5%, which is averaged out in the structure that is given."], "on_the_method": {"known_error": "It leaves out magnons and disorder of the spins, and in our tests it gave 0.24 to 0.79 times the measured resistivities of seven magnets that are ordered at 300 K, and Fe's current a polarisation of 21%, against 77% measured in a film (arXiv:2412.20531). Those runs had passed the checks that this one failed."}}, "run_times": {"this_property": ["PBEsol single point (10 atoms, 48 k-points, spin-polarised): 12 s on 4 vCPUs (AMD EPYC).", "PBEsol single point (10 atoms, 640 k-points, spin-polarised): 14 s on 16 vCPUs (AMD EPYC).", "PBEsol relaxation (10 atoms, 200 k-points, spin-polarised, 6 steps): 12 s on 16 vCPUs (AMD EPYC).", "PBEsol DFPT electron–phonon coupling with its ground state and Boltzmann resistivity (10 atoms, 405 k-points, 15-point q-mesh, 7,680-point fine k- and q-mesh, spin-polarised): 88 min on 60 vCPUs (Intel Xeon).", "Together these used 88 vCPU-hours."]}}